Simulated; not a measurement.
{"formula": "Mg2SiSe4", "space_group": "Pnma", "property": "spin–orbit splittings at the band edges", "method": {"name": "r²SCAN with spin–orbit coupling", "program": "dft", "known_error": "In our tests on 11 semiconductors with no atom heavier than tellurium, r²SCAN's split-off energies were typically 5% under the measured ones (in Carrier and Wei, arXiv:cond-mat/0403409), while its gaps are usually too narrow, and its spin splittings have had only one test against measurement (Sakano et al., arXiv:1205.3005)."}, "notes": ["The bands, and so the gap, were made self-consistent with spin–orbit coupling, with no atom moved.", "The crystal has an inversion, which with time reversal keeps every level twofold, so no band's spins are split.", "The remaining notes are on the crystal's structure and ground state.", "The gap in r²SCAN is typically 20 to 30% too narrow, by our tests."], "values": {"r²SCAN_gap_without_the_coupling_eV": 2.62, "r²SCAN_gap_with_the_coupling_eV": 2.62, "valence_top_at": "Γ", "conduction_bottom_at": "Γ", "valence_spin_splitting_meV": 0, "valence_spin_splitting_coefficient_α_eV_Å": 0, "conduction_spin_splitting_meV": 0, "conduction_spin_splitting_coefficient_α_eV_Å": 0}, "structure": {"cell": {"a": 13.405, "b": 7.831, "c": 6.254}, "sites": [["Mg", "4a", 0, 0, 0], ["Mg", "4c", 0.2318, 0.25, 0.4939], ["Si", "4c", 0.4111, 0.25, 0.9045], ["Se", "4c", 0.0677, 0.25, 0.7431], ["Se", "4c", 0.4076, 0.25, 0.2646], ["Se", "8d", 0.1673, 0.5212, 0.2491]], "relaxed_in": "r²SCAN", "starting_structure": "a calculated one from the Materials Project"}, "ground_state": {"method": "r²SCAN", "program": "dft", "energy_above_hull_meV_per_atom": 0, "magnetic_order": "none"}, "notes_on_the_results": {"notes": ["Without the coupling, neither edge is a threefold level that lies clear of the other bands, so no split-off energy is given."]}, "run_times": {"this_property": ["r²SCAN+SOC single point with band energies (28 atoms, 18 k-points, with a search for the band edges over many further k-points): 34 s on 16 vCPUs (AMD EPYC)."]}}